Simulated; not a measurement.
{"formula": "RbSbH2Br8", "space_group": "P-1", "property": "effective masses", "method": {"name": "r²SCAN+rVV10 without spin–orbit coupling or phonons, as the bare bands' conductivity masses, averaged over each edge's carriers at 300 K", "program": "The DFT code and BoltzTraP2 26.3.1"}, "notes": ["A carrier's mass is the harmonic mean over directions.", "The distance to the next band is the least at one k-point, among the states within 0.1 eV of the edge.", "Coordinates of k are in the reciprocal axes of the conventional cell.", "The remaining notes are on the crystal's structure and ground state.", "The gap of a halide in r²SCAN+rVV10 is typically 25 to 35% too narrow, by our tests."], "caution": "Some of these results are doubtful; see the notes after them.", "values": {"electron_mass_mₑ": 3.1, "electron_masses_by_direction_mₑ": {"along [1−10]": 1.4, "at 10° from [110]": 4.9, "at 7° from c": 28}, "electron_mass_within_layers_mₑ": 4.4, "electron_density_of_states_mass_mₑ": 4.5, "effective_density_of_conduction_states_at_300_K_per_cm3": 2.4e+20, "conduction_bottom_at": "zone-boundary point k = (0.5, 0.5, 0)", "distance_to_the_next_conduction_band_eV": 3.3, "hole_mass_mₑ": 2.7, "hole_masses_by_direction_mₑ": {"at 3° from [1−10]": 1.3, "along [110]": 3.5, "at 3° from the normal to the ab plane": 15}, "hole_mass_within_layers_mₑ": 3.5, "hole_density_of_states_mass_mₑ": 3.4, "effective_density_of_valence_states_at_300_K_per_cm3": 1.6e+20, "valence_top_at": "zone-boundary point k = (0, 0.5, 0)", "distance_to_the_next_valence_band_eV": 0.2}, "structure": {"cell": {"a": 6.52, "b": 6.586, "c": 9.385, "alpha": 76.48, "beta": 79.02, "gamma": 77.83}, "sites": [["Rb", "1a", 0, 0, 0], ["Sb", "1b", 0, 0, 0.5], ["H", "2i", 0.4541, 0.7169, 0.2709], ["Br", "2i", 0.1641, 0.221, 0.2538], ["Br", "2i", 0.0904, 0.2516, 0.6418], ["Br", "2i", 0.3616, 0.7591, 0.5237], ["Br", "2i", 0.5156, 0.6945, 0.1177]], "relaxed_in": "r²SCAN+rVV10", "starting_structure": "a calculated one from the Alexandria database"}, "ground_state": {"method": "r²SCAN+rVV10", "program": "dft", "energy_above_hull_meV_per_atom": 35, "magnetic_order": "none"}, "notes_on_the_results": {"notes": ["The remaining notes are on the crystal's structure and ground state.", "The crystal's relaxation moved far from the starting structure."], "on_the_method": {"known_error": "We have no test on bands as narrow as its electrons', whose masses depend strongly on the functional, and whose real carriers often hop as small polarons, while in our tests the holes' masses of nine semiconductors were 13% off HSE06's."}}, "run_times": {"this_property": ["r²SCAN+rVV10 single point with band energies, 5 runs (12 atoms, 32 k-points): from 11 s (bands at 301 k-points) to 30 s (bands at 131 k-points) on 16 vCPUs, summing to 92 s.", "BoltzTraP2, band interpolation and Boltzmann transport (12 atoms, 5 bands, 474 irreducible k-points): 5 s on 4 vCPUs (AMD EPYC).", "Together these used 25 vCPU-minutes."]}}